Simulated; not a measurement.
{"formula": "Na3Zn2RhO6", "space_group": "C2/m", "property": "altermagnetism and spin splitting", "method": {"name": "r²SCAN", "program": "dft", "known_error": "Its classing of a given order agreed with a second analysis for all 137 antiferromagnets in our tests, so it is as sure as the calculated order and structure."}, "notes": ["These values belong to the calculated collinear order, which may well not be the real one, and another order would have others.", "The remaining notes are on the crystal's structure and ground state.", "Without a U, r²SCAN can turn an insulating oxide or halide with moments into a metal.", "r²SCAN can give a metal moments that are too large, or that the real one lacks, and can choose the wrong order."], "caution": "The crystal's structure or ground state is in some doubt; see the notes after the results.", "structure": {"cell": {"a": 5.318, "b": 9.203, "c": 5.542, "beta": 108.82}, "sites": [["Na", "2a", 0, 0, 0], ["Na", "4g", 0, 0.3293, 0], ["Zn", "4h", 0, 0.1668, 0.5], ["Rh", "2d", 0, 0.5, 0.5], ["O", "4i", 0.2543, 0, 0.7031], ["O", "8j", 0.2254, 0.3424, 0.7053]], "relaxed_in": "r²SCAN", "starting_structure": "a calculated one from the Alexandria database"}, "values": {"is_altermagnet": false, "largest_spin_moment_within_a_sphere_μB": 0.86}, "ground_state": {"method": "r²SCAN", "program": "dft", "energy_above_hull_meV_per_atom": 15, "magnetic_order": "antiferromagnetic", "kind_of_order_is_decided_in_this_method": false}, "notes_on_the_results": {"notes": ["In the calculated order, spins are parallel out to 5.32 Å, and opposed in all of the Rh–Rh pairs at 5.54 Å and in all at 6.32 Å. The real crystal's pattern can be another.", "It isn't an altermagnet, since a translation takes one spin's atoms to the other's, which makes the two spins' bands the same at every k-point. None of the orders that were searched is one.", "The remaining notes are on the crystal's structure and ground state.", "The magnetic order is undecided, since the lowest states are too close to rank with confidence.", "The ground state leaves out spin–orbit coupling, which is strong on Rh, and can change or remove the moments, and with them the order and any gap."]}}